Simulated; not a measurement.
{"formula": "Hf0.75Zr0.25B2", "space_group": "P6/mmm", "property": "random alloy", "of": {"alloy": "Hf1-xZrxB2", "x": 0.25}, "method": {"name": "r²SCAN on a special quasirandom cell of 60 atoms, at 0 K and without the entropy of mixing", "program": "The DFT code, and icet 4.0 for the arrangement", "known_error": "We have no test on such alloys, and in our tests on eight alloys of two metals, the mixing energy missed the measured or fitted one by 17 meV per atom on average, and by 48 in Cu–Au."}, "notes": ["Neither end member was found to have moments, and the cell was calculated without spin.", "The distances are means over each shared site's 12 nearest atoms.", "The formation energy is relative to hcp Hf, ω-Zr (lower in r²SCAN than its usual form) and α-rhombohedral B."], "structure": {"cell": {"a": 3.145, "c": 3.496}, "sites": [[{"Hf": 0.75, "Zr": 0.25}, "1a", 0, 0, 0], ["B", "2d", "1/3", "2/3", 0.5]], "relaxed_in": "r²SCAN", "starting_structure": "one between the relaxed HfB2 and ZrB2, both begun in the structure of HfB2, which is a measured one from the Crystallography Open Database"}, "values": {"mixing_energy_meV_per_atom": 0.9, "interaction_parameter_eV_per_shared_site": 0.014, "formation_energy_eV_per_atom": -1.067, "density_g_per_cm3": 9.89, "volume_Å3_per_atom": 9.98, "volume_above_vegards_law_percent": 0.0, "mean_nearest_neighbour_distances_Å": {"Hf–B": 2.52, "Zr–B": 2.53}}, "ground_state": {"method": "r²SCAN", "program": "dft", "energy_above_hull_meV_per_atom": 1}, "notes_on_the_results": {"notes": ["The mixing energy takes the end members on the cell's own k-points, and would be 0.8 meV per atom with them on their usual meshes. In our tests on small cells of metals, the k-points left errors of up to 4 meV per atom in the mixing energy.", "The structure is the supercell's average, in HfB2's symmetry, and the atoms lie up to 0.02 Å from its sites. A learned potential took the relaxation's first steps, and DFT finished it."]}, "run_times": {"this_property": ["r²SCAN single point, 10 runs (3 atoms): from 4 s (448 k-points, spin-polarised) to 43 s (3,600 k-points) on 4 vCPUs (AMD EPYC), summing to 1.8 min.", "r²SCAN single point (60 atoms, 180 k-points): 4.4 min on 16 vCPUs (AMD EPYC).", "r²SCAN relaxation, 4 runs (3 atoms): from 5 s (1,584 k-points, 5 steps) to 24 s (8,379 k-points, 6 steps) on 4 vCPUs, summing to 51 s.", "r²SCAN relaxation (60 atoms, 4×4×4 k-mesh, 4 steps): 2.3 min on 16 vCPUs (AMD EPYC).", "r²SCAN single point with band energies, 2 runs (3 atoms, bands at 500 k-points): 7 s (1,617 k-points) and 7 s (1,584 k-points) on 4 vCPUs (AMD EPYC).", "r²SCAN single point with density of states (3 atoms, 5,508 k-points): 9 s on 4 vCPUs (AMD EPYC).", "r²SCAN+SOC single point with density of states (3 atoms, 5,508 k-points): 8 s on 16 vCPUs (AMD EPYC).", "The learned potential PET-MAD, first guess at the structure, which DFT may not use (3 atoms): 12 s on 4 vCPUs (AMD EPYC).", "The learned potential PET-MAD, relaxations of the shaken end members, with the choice of their supercell (60 atoms): 27 s on 4 vCPUs (Intel Xeon).", "icet and the learned potential PET-MAD, search for a special quasirandom structure, and its relaxation to start DFT from (60 atoms): 25 s on 4 vCPUs (Intel Xeon).", "Together these used 2.1 vCPU-hours.", "Of these, the runs added for a random alloy's supercell (methods run: r²SCAN, a learned potential) used 2.1 vCPU-hours.", "A calculation may also rest on runs that weren't added for it.", "Its runs, timed or not, include those on its pure end members."]}}